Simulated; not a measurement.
{"formula": "K3H2Br3", "space_group": "C2/m", "property": "refractive index and optical absorption", "method": {"name": "r²SCAN+rVV10 by independent particles, moved to HSE06's gap, without excitons, local fields, phonons or spin–orbit coupling", "program": "dft", "known_error": "In our tests on 54 crystals with direct gaps over 1.2 eV, it missed the refractive index measured below the gap by 3% on average, while Abbe numbers were about a quarter too high, and absorption near the edge was often only half the measured."}, "notes": ["The onsets rest on HSE06's gap, which is too narrow in such halides, and leave out excitons, which lower a real edge and so take back part of that error. In our tests on five, that gap lay from 1.5 eV under the measured edge of absorption to 0.3 above it.", "The remaining notes are on the crystal's structure and ground state.", "The gap in r²SCAN+rVV10 is typically 20 to 30% too narrow, by our tests."], "caution": "Some of these results are doubtful; see the notes after them.", "values": {"refractive_index_at_long_wavelengths": 1.55, "electronic_permittivity": 2.41, "refractive_index_at_589_nm": 1.58, "refractive_index_at_589_nm_by_polarisation": {"at 22° from c": 1.57, "along b": 1.57, "at 34° from a": 1.59}, "birefringence_at_long_wavelengths": 0.023, "birefringence_at_589_nm": 0.024, "abbe_number": 38, "onset_of_direct_absorption_at_1_per_μm_eV": 6.01, "onset_above_band_gap_eV": 0.03, "onset_of_direct_absorption_at_10_per_μm_eV": 6.27, "direct_absorption_at_589_nm_per_μm": 0, "efficiency_of_an_ideal_solar_cell_0.5_μm_thick_by_direct_absorption_percent": 0.0}, "structure": {"cell": {"a": 6.512, "b": 6.486, "c": 11.949, "beta": 101.75}, "sites": [["K", "2a", 0, 0, 0], ["K", "4i", 0.3943, 0, 0.7222], ["H", "4i", 0.4461, 0, 0.4815], ["Br", "2b", 0, 0.5, 0], ["Br", "4i", 0.1034, 0, 0.2806]], "relaxed_in": "r²SCAN+rVV10", "starting_structure": "a calculated one from the Alexandria database"}, "ground_state": {"method": "r²SCAN+rVV10", "program": "dft", "energy_above_hull_meV_per_atom": 40, "magnetic_order": "none"}, "notes_on_the_results": {"notes": ["Every transition is moved up by 0.63 eV, which makes the least direct gap 6.00 eV, as in HSE06. The band gap in HSE06 is 5.97 eV, and without phonons nothing is absorbed between the two.", "The transition across r²SCAN+rVV10's least direct gap, at Γ, is allowed: its Kane energy 2|p|²/m is 4.56 eV, as a mean over polarisations. That is summed over the 2 transitions within about 0.03 eV of the lowest. Another strong transition lies only 0.14 eV higher, and isn't counted.", "The polarisations' onsets lie close together: their spread, from where one reaches 1 per μm to where all do, is 0.05 eV.", "Up to 13 eV, the mean ε₂, smoothed by 0.1 eV, has peaks of 3.7 at 8.3 eV and 3.0 at 11.2 eV.", "Spin–orbit coupling, which is left out, narrows the least direct gap by 0.16 eV, and may move the onsets by as much.", "The remaining notes are on the crystal's structure and ground state.", "The crystal's relaxation began in space group P-1 with 8 atoms in the primitive cell, and ended within 0.03 Å of the higher symmetry of space group C2/m."]}, "run_times": {"this_property": ["HSE06 single point with band energies (8 atoms, 24 k-points, bands at 5 k-points): 9 s on 16 vCPUs (Intel Xeon).", "r²SCAN+rVV10 single point with independent-particle optics (8 atoms, 72 k-points, 69 bands, k·p interpolation between the k-points): 53 s on 4 vCPUs (Intel Xeon).", "r²SCAN+rVV10 single point with independent-particle optics (8 atoms, 72 k-points, 1 k-point for the optics, 24 empty bands): 42 s on 4 vCPUs (Intel Xeon).", "Together these used 8.7 vCPU-minutes."]}}